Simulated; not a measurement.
{"material": "Si₀.₇₈₁₂₅Ge₀.₂₁₈₇₅/Si₀.₆₅₆₂₅Ge₀.₃₄₃₇₅ on Si₀.₇₅Ge₀.₂₅(110)", "family": "junctions of silicon, germanium and tin", "design": {"substrate": "Si0.75Ge0.25", "face": "110", "first": "Si0.78125Ge0.21875", "second": "Si0.65625Ge0.34375"}, "junction": "Si₀.₇₈₁₂₅Ge₀.₂₁₈₇₅/Si₀.₆₅₆₂₅Ge₀.₃₄₃₇₅ on Si₀.₇₅Ge₀.₂₅(110)", "substrate": "Si0.75Ge0.25", "face": "110", "method": "VASP. Each layer is strained to the substrate's lattice and relaxed in r²SCAN+rVV10. Its band edges are HSE06's, plus the shift that spin–orbit coupling gives the valence edge in r²SCAN. A superlattice of the two, relaxed in r²SCAN, lines them up. An alloy's conduction edge is the centre of its lowest unfolded valley. Its valence edge comes from the centre of its cell's three top levels, split again by the standard three-band formula, with its parents' calculated splitting under this strain and the cell's own strength of spin–orbit coupling.", "check_against_measurements": {"summary": "Against 19 measured junctions on (001), the barrier for holes missed by 0.10 eV on average, which passed narrowly. Most were measured by only one laboratory each, 17 have pure silicon as one side, and only three differ in tin, by up to 10%. The four barriers for electrons all join silicon to alloys with at most 35% germanium, so those in germanium-rich or tin alloys are unchecked, as are junctions of germanium with its tin alloys, the (110) face and the gaps.", "properties": {"barrier for holes": {"bar": "met", "least_change_taken_as_resolved": "0.2 eV"}, "barrier for electrons": {"bar": "missed, with only four measured junctions against the six needed, though those were 0.05 eV off on average", "least_change_taken_as_resolved": "0.2 eV"}}}, "limits": "The atoms are at rest and the interfaces abrupt. Each layer is taken as coherent and uniform, whether or not it could be grown so. This method's gaps are mostly too small, by up to about 0.3 eV in cubic III–V compounds, 0.5 in cubic II–VI ones and 0.9 in ZnO, so it can close a narrow gap that is really open. Against the centre of the top levels in cells of 256 atoms, in r²SCAN without spin–orbit coupling, an alloy's valence edge was mostly within 0.04 eV, but up to 0.12 too low in alloys of very unlike anions, whose highest, partly localised level lay up to 0.18 above it. The small cell also mixes the valleys, so the conduction edge can lie 0.3 eV above the cell's lowest level, and is then uncertain by about 0.1.", "definition": "A barrier is the step in energy that a carrier meets in passing from the first layer into the second, as the mean of the superlattice's two interfaces. For electrons it is the second layer's conduction edge less the first's, and for holes the first layer's valence edge less the second's.", "barriers_eV": {"HSE06": {"electrons": 0.05, "holes": -0.114}, "HSE06 with spin–orbit coupling": {"electrons": 0.05, "holes": -0.124}}, "alignment_as_calculated": "of type II, with electrons in the first layer and holes in the second, whose edges lie 0.93 eV apart, though its smaller barrier is near enough to zero for the method's error to change the type", "first_layer": {"material": "Si0.78125Ge0.21875", "cell": "one special quasirandom structure of 32 atoms", "unstrained_a_by_Vegards_law_A": 5.48, "mean_strain_in_plane_percent": 0.11, "strain_along_growth_axis_percent": -0.23, "mean_tensile_stress_in_plane_GPa": 0.5, "mean_bond_lengths_A": {"Ge–Ge": 2.434, "Si–Ge": 2.391, "Si–Si": 2.358}, "band_gap_eV": {"HSE06": 1.081, "HSE06 with spin–orbit coupling": 1.049}, "HSE06_valleys_above_conduction_edge_eV": {"Δ": [0.0, 0.0, 0.01], "X": [0.1, 0.12, 0.08], "L": [0.77, 0.77, 0.81, 0.82], "Γ": [2.04]}, "splitting_of_top_two_valence_bands_from_its_parents_under_this_strain_eV": 0.009, "small_cells_own_highest_level_above_the_valence_edge_eV": 0.011, "structure_before_relaxing": {"cell_A": [[7.758, 0.0, 0.0], [0.0, 10.972, 0.0], [0.0, 0.0, 7.745]], "symbols": ["Si", "Si", "Si", "Si", "Si", "Si", "Si", "Si", "Si", "Si", "Si", "Si", "Si", "Si", "Si", "Ge", "Si", "Si", "Ge", "Si", "Ge", "Si", "Si", "Si", "Si", "Si", "Ge", "Si", "Ge", "Ge", "Ge", "Si"], "positions_A": [[0.0, 0.0, 0.968], [0.0, 1.372, 2.904], [1.94, 2.743, 2.904], [1.94, 4.114, 0.968], [0.0, 0.0, 4.84], [0.0, 1.372, 6.777], [1.94, 2.743, 6.777], [1.94, 4.114, 4.84], [0.0, 5.486, 0.968], [0.0, 6.858, 2.904], [1.94, 8.229, 2.904], [1.94, 9.6, 0.968], [0.0, 5.486, 4.84], [0.0, 6.858, 6.777], [1.94, 8.229, 6.777], [1.94, 9.6, 4.84], [3.879, 0.0, 0.968], [3.879, 1.372, 2.904], [5.819, 2.743, 2.904], [5.819, 4.114, 0.968], [3.879, 0.0, 4.84], [3.879, 1.372, 6.777], [5.819, 2.743, 6.777], [5.819, 4.114, 4.84], [3.879, 5.486, 0.968], [3.879, 6.858, 2.904], [5.819, 8.229, 2.904], [5.819, 9.6, 0.968], [3.879, 5.486, 4.84], [3.879, 6.858, 6.777], [5.819, 8.229, 6.777], [5.819, 9.6, 4.84]]}, "structure_after_relaxing": {"cell_A": [[7.758, 0.0, 0.0], [0.0, 10.972, 0.0], [0.0, 0.0, 7.732]], "symbols": ["Si", "Si", "Si", "Si", "Si", "Si", "Si", "Si", "Si", "Si", "Si", "Si", "Si", "Si", "Si", "Ge", "Si", "Si", "Ge", "Si", "Ge", "Si", "Si", "Si", "Si", "Si", "Ge", "Si", "Ge", "Ge", "Ge", "Si"], "positions_A": [[0.009, 0.009, 0.967], [0.023, 1.358, 2.892], [1.929, 2.736, 2.893], [1.932, 4.105, 0.97], [-0.013, 0.028, 4.832], [-0.0, 1.378, 6.773], [1.932, 2.741, 6.773], [1.913, 4.08, 4.83], [0.007, 5.474, 0.964], [0.02, 6.828, 2.892], [1.932, 8.205, 2.867], [1.931, 9.606, 0.966], [0.012, 5.478, 4.836], [0.025, 6.834, 6.774], [1.908, 8.227, 6.797], [1.909, 9.578, 4.832], [3.869, 0.005, 0.963], [3.855, 1.382, 2.873], [5.829, 2.742, 2.889], [5.826, 4.136, 0.947], [3.892, 0.024, 4.837], [3.878, 1.403, 6.793], [5.825, 2.749, 6.777], [5.846, 4.111, 4.853], [3.873, 5.455, 0.987], [3.859, 6.853, 2.871], [5.826, 8.228, 2.891], [5.826, 9.653, 0.971], [3.87, 5.459, 4.81], [3.856, 6.861, 6.794], [5.854, 8.252, 6.773], [5.846, 9.628, 4.827]]}}, "second_layer": {"material": "Si0.65625Ge0.34375", "cell": "one special quasirandom structure of 32 atoms", "unstrained_a_by_Vegards_law_A": 5.507, "mean_strain_in_plane_percent": -0.38, "strain_along_growth_axis_percent": 0.04, "mean_tensile_stress_in_plane_GPa": -0.5, "mean_bond_lengths_A": {"Ge–Ge": 2.43, "Si–Ge": 2.389, "Si–Si": 2.355}, "band_gap_eV": {"HSE06": 1.018, "HSE06 with spin–orbit coupling": 0.975}, "HSE06_valleys_above_conduction_edge_eV": {"Δ": [0.04, 0.04, 0.0], "X": [0.14, 0.15, 0.1], "L": [0.72, 0.7, 0.64, 0.67], "Γ": [1.99]}, "splitting_of_top_two_valence_bands_from_its_parents_under_this_strain_eV": 0.031, "small_cells_own_highest_level_above_the_valence_edge_eV": -0.004, "structure_before_relaxing": {"cell_A": [[7.758, 0.0, 0.0], [0.0, 10.972, 0.0], [0.0, 0.0, 7.806]], "symbols": ["Si", "Si", "Si", "Ge", "Si", "Ge", "Ge", "Si", "Si", "Si", "Si", "Si", "Si", "Si", "Si", "Ge", "Ge", "Ge", "Ge", "Si", "Ge", "Si", "Ge", "Si", "Ge", "Si", "Si", "Si", "Si", "Si", "Ge", "Si"], "positions_A": [[0.0, 0.0, 0.976], [0.0, 1.372, 2.927], [1.94, 2.743, 2.927], [1.94, 4.114, 0.976], [0.0, 0.0, 4.879], [0.0, 1.372, 6.83], [1.94, 2.743, 6.83], [1.94, 4.114, 4.879], [0.0, 5.486, 0.976], [0.0, 6.858, 2.927], [1.94, 8.229, 2.927], [1.94, 9.6, 0.976], [0.0, 5.486, 4.879], [0.0, 6.858, 6.83], [1.94, 8.229, 6.83], [1.94, 9.6, 4.879], [3.879, 0.0, 0.976], [3.879, 1.372, 2.927], [5.819, 2.743, 2.927], [5.819, 4.114, 0.976], [3.879, 0.0, 4.879], [3.879, 1.372, 6.83], [5.819, 2.743, 6.83], [5.819, 4.114, 4.879], [3.879, 5.486, 0.976], [3.879, 6.858, 2.927], [5.819, 8.229, 2.927], [5.819, 9.6, 0.976], [3.879, 5.486, 4.879], [3.879, 6.858, 6.83], [5.819, 8.229, 6.83], [5.819, 9.6, 4.879]]}, "structure_after_relaxing": {"cell_A": [[7.758, 0.0, 0.0], [0.0, 10.972, 0.0], [0.0, 0.0, 7.791]], "symbols": ["Si", "Si", "Si", "Ge", "Si", "Ge", "Ge", "Si", "Si", "Si", "Si", "Si", "Si", "Si", "Si", "Ge", "Ge", "Ge", "Ge", "Si", "Ge", "Si", "Ge", "Si", "Ge", "Si", "Si", "Si", "Si", "Si", "Ge", "Si"], "positions_A": [[0.007, -0.031, 1.007], [0.021, 1.349, 2.926], [1.904, 2.749, 2.951], [1.909, 4.121, 1.004], [-0.02, -0.014, 4.838], [-0.008, 1.319, 6.814], [1.953, 2.748, 6.787], [1.934, 4.142, 4.841], [-0.021, 5.518, 0.976], [-0.007, 6.856, 2.922], [1.933, 8.199, 2.901], [1.915, 9.557, 0.975], [0.006, 5.503, 4.866], [0.02, 6.83, 6.817], [1.924, 8.199, 6.839], [1.909, 9.561, 4.869], [3.873, -0.029, 0.955], [3.859, 1.4, 2.922], [5.859, 2.779, 2.923], [5.847, 4.148, 0.974], [3.902, -0.013, 4.888], [3.887, 1.372, 6.818], [5.805, 2.778, 6.817], [5.823, 4.17, 4.869], [3.901, 5.519, 0.984], [3.885, 6.887, 2.946], [5.826, 8.227, 2.928], [5.843, 9.585, 1.002], [3.872, 5.504, 4.858], [3.858, 6.861, 6.793], [5.833, 8.227, 6.81], [5.848, 9.59, 4.841]]}}, "superlattice_before_relaxing": {"cell_A": [[7.758, 0.0, 0.0], [0.0, 10.972, 0.0], [0.0, 0.0, 31.047]], "symbols": ["Si", "Si", "Si", "Si", "Si", "Si", "Si", "Si", "Si", "Si", "Si", "Si", "Si", "Si", "Si", "Ge", "Si", "Si", "Ge", "Si", "Ge", "Si", "Si", "Si", "Si", "Si", "Ge", "Si", "Ge", "Ge", "Ge", "Si", "Si", "Si", "Si", "Si", "Si", "Si", "Si", "Si", "Si", "Si", "Si", "Si", "Si", "Si", "Si", "Ge", "Si", "Si", "Ge", "Si", "Ge", "Si", "Si", "Si", "Si", "Si", "Ge", "Si", "Ge", "Ge", "Ge", "Si", "Si", "Si", "Si", "Ge", "Si", "Ge", "Ge", "Si", "Si", "Si", "Si", "Si", "Si", "Si", "Si", "Ge", "Ge", "Ge", "Ge", "Si", "Ge", "Si", "Ge", "Si", "Ge", "Si", "Si", "Si", "Si", "Si", "Ge", "Si", "Si", "Si", "Si", "Ge", "Si", "Ge", "Ge", "Si", "Si", "Si", "Si", "Si", "Si", "Si", "Si", "Ge", "Ge", "Ge", "Ge", "Si", "Ge", "Si", "Ge", "Si", "Ge", "Si", "Si", "Si", "Si", "Si", "Ge", "Si"], "positions_A": [[0.009, 0.009, 0.967], [0.023, 1.358, 2.892], [1.929, 2.736, 2.893], [1.932, 4.105, 0.97], [7.745, 0.028, 4.832], [7.758, 1.378, 6.773], [1.932, 2.741, 6.773], [1.913, 4.08, 4.83], [0.007, 5.474, 0.964], [0.02, 6.828, 2.892], [1.932, 8.205, 2.867], [1.931, 9.606, 0.966], [0.012, 5.478, 4.836], [0.025, 6.834, 6.774], [1.908, 8.227, 6.797], [1.909, 9.578, 4.832], [3.869, 0.005, 0.963], [3.855, 1.382, 2.873], [5.829, 2.742, 2.889], [5.826, 4.136, 0.947], [3.892, 0.024, 4.837], [3.878, 1.403, 6.793], [5.825, 2.749, 6.777], [5.846, 4.111, 4.853], [3.873, 5.455, 0.987], [3.859, 6.853, 2.871], [5.826, 8.228, 2.891], [5.826, 9.653, 0.971], [3.87, 5.459, 4.81], [3.856, 6.861, 6.794], [5.854, 8.252, 6.773], [5.846, 9.628, 4.827], [0.009, 0.009, 8.699], [0.023, 1.358, 10.624], [1.929, 2.736, 10.626], [1.932, 4.105, 8.702], [7.745, 0.028, 12.564], [7.758, 1.378, 14.506], [1.932, 2.741, 14.505], [1.913, 4.08, 12.563], [0.007, 5.474, 8.696], [0.02, 6.828, 10.624], [1.932, 8.205, 10.599], [1.931, 9.606, 8.699], [0.012, 5.478, 12.568], [0.025, 6.834, 14.506], [1.908, 8.227, 14.529], [1.909, 9.578, 12.564], [3.869, 0.005, 8.695], [3.855, 1.382, 10.605], [5.829, 2.742, 10.621], [5.826, 4.136, 8.679], [3.892, 0.024, 12.569], [3.878, 1.403, 14.526], [5.825, 2.749, 14.509], [5.846, 4.111, 12.585], [3.873, 5.455, 8.719], [3.859, 6.853, 10.604], [5.826, 8.228, 10.623], [5.826, 9.653, 8.703], [3.87, 5.459, 12.543], [3.856, 6.861, 14.526], [5.854, 8.252, 14.505], [5.846, 9.628, 12.559], [0.007, 10.941, 16.471], [0.021, 1.349, 18.391], [1.904, 2.749, 18.415], [1.909, 4.121, 16.468], [7.738, 10.958, 20.302], [7.75, 1.319, 22.279], [1.953, 2.748, 22.251], [1.934, 4.142, 20.305], [7.737, 5.518, 16.441], [7.751, 6.856, 18.386], [1.933, 8.199, 18.365], [1.915, 9.557, 16.439], [0.006, 5.503, 20.33], [0.02, 6.83, 22.281], [1.924, 8.199, 22.303], [1.909, 9.561, 20.334], [3.873, 10.943, 16.42], [3.859, 1.4, 18.386], [5.859, 2.779, 18.387], [5.847, 4.148, 16.438], [3.902, 10.959, 20.353], [3.887, 1.372, 22.282], [5.805, 2.778, 22.281], [5.823, 4.17, 20.334], [3.901, 5.519, 16.449], [3.885, 6.887, 18.41], [5.826, 8.227, 18.392], [5.843, 9.585, 16.466], [3.872, 5.504, 20.322], [3.858, 6.861, 22.258], [5.833, 8.227, 22.275], [5.848, 9.59, 20.305], [0.007, 10.941, 24.262], [0.021, 1.349, 26.182], [1.904, 2.749, 26.207], [1.909, 4.121, 24.259], [7.738, 10.958, 28.093], [7.75, 1.319, 30.07], [1.953, 2.748, 30.043], [1.934, 4.142, 28.097], [7.737, 5.518, 24.232], [7.751, 6.856, 26.177], [1.933, 8.199, 26.156], [1.915, 9.557, 24.231], [0.006, 5.503, 28.121], [0.02, 6.83, 30.072], [1.924, 8.199, 30.094], [1.909, 9.561, 28.125], [3.873, 10.943, 24.211], [3.859, 1.4, 26.177], [5.859, 2.779, 26.178], [5.847, 4.148, 24.23], [3.902, 10.959, 28.144], [3.887, 1.372, 30.073], [5.805, 2.778, 30.072], [5.823, 4.17, 28.125], [3.901, 5.519, 24.24], [3.885, 6.887, 26.201], [5.826, 8.227, 26.184], [5.843, 9.585, 24.258], [3.872, 5.504, 28.113], [3.858, 6.861, 30.049], [5.833, 8.227, 30.066], [5.848, 9.59, 28.096]]}, "superlattice_after_relaxing": {"cell_A": [[7.758, 0.0, 0.0], [0.0, 10.972, 0.0], [0.0, 0.0, 31.047]], "symbols": ["Si", "Si", "Si", "Si", "Si", "Si", "Si", "Si", "Si", "Si", "Si", "Si", "Si", "Si", "Si", "Ge", "Si", "Si", "Ge", "Si", "Ge", "Si", "Si", "Si", "Si", "Si", "Ge", "Si", "Ge", "Ge", "Ge", "Si", "Si", "Si", "Si", "Si", "Si", "Si", "Si", "Si", "Si", "Si", "Si", "Si", "Si", "Si", "Si", "Ge", "Si", "Si", "Ge", "Si", "Ge", "Si", "Si", "Si", "Si", "Si", "Ge", "Si", "Ge", "Ge", "Ge", "Si", "Si", "Si", "Si", "Ge", "Si", "Ge", "Ge", "Si", "Si", "Si", "Si", "Si", "Si", "Si", "Si", "Ge", "Ge", "Ge", "Ge", "Si", "Ge", "Si", "Ge", "Si", "Ge", "Si", "Si", "Si", "Si", "Si", "Ge", "Si", "Si", "Si", "Si", "Ge", "Si", "Ge", "Ge", "Si", "Si", "Si", "Si", "Si", "Si", "Si", "Si", "Ge", "Ge", "Ge", "Ge", "Si", "Ge", "Si", "Ge", "Si", "Ge", "Si", "Si", "Si", "Si", "Si", "Ge", "Si"], "positions_A": [[0.01, -0.035, 0.976], [0.023, 1.352, 2.878], [1.929, 2.735, 2.889], [1.941, 4.132, 0.991], [7.744, 0.037, 4.829], [7.758, 1.379, 6.775], [1.932, 2.74, 6.773], [1.91, 4.073, 4.828], [0.008, 5.482, 0.963], [0.022, 6.831, 2.892], [1.933, 8.205, 2.871], [1.942, 9.58, 0.956], [0.012, 5.475, 4.832], [0.026, 6.832, 6.769], [1.907, 8.228, 6.792], [1.907, 9.585, 4.829], [3.868, -0.007, 0.969], [3.855, 1.382, 2.869], [5.828, 2.742, 2.884], [5.816, 4.168, 0.967], [3.893, 0.029, 4.834], [3.878, 1.405, 6.791], [5.825, 2.749, 6.779], [5.849, 4.105, 4.852], [3.87, 5.496, 0.952], [3.858, 6.86, 2.863], [5.826, 8.227, 2.891], [5.815, 9.627, 0.954], [3.869, 5.451, 4.795], [3.854, 6.86, 6.782], [5.855, 8.253, 6.767], [5.848, 9.634, 4.822], [0.009, 0.008, 8.699], [0.024, 1.361, 10.621], [1.929, 2.738, 10.616], [1.932, 4.107, 8.696], [7.744, 0.027, 12.557], [7.753, 1.356, 14.508], [1.923, 2.717, 14.481], [1.91, 4.075, 12.556], [0.007, 5.476, 8.692], [0.022, 6.827, 10.622], [1.932, 8.204, 10.6], [1.931, 9.604, 8.697], [0.012, 5.474, 12.563], [0.021, 6.829, 14.498], [1.895, 8.229, 14.533], [1.907, 9.579, 12.565], [3.868, 0.003, 8.688], [3.853, 1.383, 10.592], [5.827, 2.743, 10.619], [5.826, 4.138, 8.678], [3.893, 0.025, 12.552], [3.884, 1.414, 14.495], [5.836, 2.747, 14.507], [5.849, 4.111, 12.585], [3.872, 5.457, 8.711], [3.857, 6.848, 10.601], [5.825, 8.224, 10.626], [5.825, 9.65, 8.703], [3.868, 5.458, 12.548], [3.859, 6.889, 14.515], [5.867, 8.262, 14.51], [5.847, 9.631, 12.559], [0.007, 10.985, 16.461], [0.022, 1.355, 18.404], [1.902, 2.752, 18.419], [1.898, 4.092, 16.444], [7.739, 10.95, 20.304], [7.751, 1.32, 22.277], [1.954, 2.75, 22.251], [1.936, 4.151, 20.306], [7.736, 5.51, 16.442], [7.752, 6.853, 18.385], [1.932, 8.2, 18.362], [1.902, 9.582, 16.45], [0.006, 5.508, 20.334], [0.021, 6.831, 22.286], [1.925, 8.198, 22.308], [1.911, 9.554, 20.336], [3.873, 10.953, 16.413], [3.857, 1.4, 18.389], [5.86, 2.779, 18.391], [5.858, 4.117, 16.418], [3.903, 10.955, 20.354], [3.888, 1.371, 22.285], [5.806, 2.779, 22.279], [5.822, 4.177, 20.334], [3.903, 5.475, 16.487], [3.886, 6.882, 18.418], [5.828, 8.227, 18.393], [5.855, 9.61, 16.484], [3.872, 5.513, 20.336], [3.859, 6.863, 22.271], [5.834, 8.225, 22.281], [5.848, 9.582, 20.31], [0.008, 10.942, 24.262], [0.021, 1.345, 26.184], [1.902, 2.748, 26.215], [1.909, 4.12, 24.265], [7.739, 10.96, 28.1], [7.756, 1.344, 30.066], [1.963, 2.772, 30.068], [1.935, 4.146, 28.103], [7.737, 5.518, 24.236], [7.751, 6.856, 26.18], [1.932, 8.2, 26.156], [1.915, 9.558, 24.233], [0.006, 5.507, 28.127], [0.026, 6.833, 30.081], [1.936, 8.197, 30.092], [1.91, 9.558, 28.125], [3.873, 10.944, 24.219], [3.859, 1.398, 26.191], [5.86, 2.778, 26.18], [5.847, 4.148, 24.231], [3.902, 10.956, 28.161], [3.88, 1.36, 30.106], [5.793, 2.78, 30.074], [5.821, 4.17, 28.124], [3.901, 5.519, 24.248], [3.886, 6.892, 26.204], [5.827, 8.229, 26.182], [5.844, 9.586, 24.259], [3.872, 5.504, 28.109], [3.854, 6.834, 30.06], [5.823, 8.215, 30.063], [5.848, 9.584, 28.098]]}, "run_times": ["r²SCAN+rVV10 relaxation of a strained layer in VASP, 2 runs (32 atoms): 725 to 1,124 s each on 16 vCPUs (AMD EPYC).", "r²SCAN and HSE06 levels of a strained layer in VASP, 2 runs (32 atoms): 603 to 1,073 s each on 16 vCPUs (Intel Xeon).", "r²SCAN levels of a strained layer, without and with spin–orbit coupling, in VASP, 2 runs (32 atoms): 315 to 326 s each on 16 vCPUs (AMD EPYC, Intel Xeon).", "r²SCAN relaxation of the superlattice in VASP (128 atoms): 699 s on 60 vCPUs (Intel Xeon)."]}